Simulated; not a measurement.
{"formula": "CaPdIn3", "space_group": "Pnma", "property": "Bader charges", "method": {"name": "r²SCAN, with Bader's analysis of the density", "program": "our DFT code", "known_error": "In our tests on over 100 crystals, our DFT code's and VASP's mean charges of an element differed by 0.01 e in the median, and by about 0.3 e at most, in perchlorates, where our DFT code's match a calculation with all the electrons."}, "notes": ["Sites are numbered by element in the order of the structure's list, and are given only where an element's atoms differ by 0.05 e or more.", "A Bader charge is not an oxidation state: in a salt it's usually smaller, and in an alloy it also counts how the atoms share the space.", "Our own script averages the atoms' charges, and gives any maximum of the density on a bond between two like atoms of a non-metal or metalloid to those atoms.", "Electrons between the atoms, as in an electride, count as an atom's unless the density has a maximum there."], "structure": {"cell": {"a": 9.027, "b": 4.415, "c": 11.875}, "sites": [["Ca", "4c", 0.1948, 0.25, 0.0015], ["Pd", "4c", 0.1205, 0.25, 0.3597], ["In", "4c", 0.0564, 0.25, 0.5874], ["In", "4c", 0.3492, 0.25, 0.7115], ["In", "4c", 0.4076, 0.25, 0.3024]], "relaxed_in": "r²SCAN", "starting_structure": "a calculated one from the Alexandria database"}, "values": {"mean_charges_e": {"Ca": 1.38, "Pd": -1.04, "In": -0.11}, "charges_of_unlike_sites_e": {"In1": 0.04, "In2": -0.24, "In3": -0.14}, "mean_basin_volumes_Å3": {"Ca": 15.6, "Pd": 22.9, "In": 26.6}}, "ground_state": {"method": "r²SCAN", "program": "our DFT code", "energy_above_hull_meV_per_atom": 37, "magnetic_order": "none"}, "run_times": {"this_property": ["Our DFT code, r²SCAN single point with Bader charges (20 atoms, 192 k-points): 64 s on 16 vCPUs (Intel Xeon)."]}}